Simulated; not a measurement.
{"formula": "Sc4Ni3Ga16", "space_group": "P4/mmm", "property": "plasma frequency and Fermi velocity", "method": {"name": "r²SCAN", "program": "The DFT code and BoltzTraP2 26.3.1", "known_error": "In our tests on 28 metals, its plasma frequencies missed the measured ones by 13% in the median and were mostly too high, most of all in the magnets Fe and FeSn, at 1.7 and 2.6 times the measured."}, "notes": ["BoltzTraP2 interpolated the bands from 2484 irreducible k-points. The sums over the Fermi surface are at 300 K, without spin–orbit coupling. The plasma frequency is Drude's, unscreened. All electrons are taken to have one mean free path λ, which isn't calculated. Correlations that make electrons heavier are left out."], "structure": {"cell": {"a": 5.89, "c": 10.624}, "sites": [["Sc", "4i", 0, 0.5, 0.1917], ["Ni", "1a", 0, 0, 0], ["Ni", "2e", 0, 0.5, 0.5], ["Ga", "2g", 0, 0, 0.2229], ["Ga", "2h", 0.5, 0.5, 0.198], ["Ga", "4j", 0.2811, 0.2811, 0], ["Ga", "8r", 0.2541, 0.2541, 0.3776]], "relaxed_in": "r²SCAN", "starting_structure": "a calculated one from the Alexandria database"}, "values": {"plasma_frequency_eV": 3.48, "rms_fermi_velocity_1e5_m_per_s": 5.05, "resistivity_times_mean_free_path_1e-16_ohm_m2": 22.6, "lowest_plasma_frequency_eV": 2.47, "highest_plasma_frequency_eV": 3.89, "resistivity_times_mean_free_path_along_best_axis_1e-16_ohm_m2": 18.5, "resistivity_times_mean_free_path_along_worst_axis_1e-16_ohm_m2": 41.4}, "ground_state": {"method": "r²SCAN", "program": "dft", "energy_above_hull_meV_per_atom": 8, "magnetic_order": "none"}, "notes_on_the_results": {"notes": ["The plasma frequency is 3.89 eV in the ab plane and 2.47 along c, with a root mean square of 3.48. On their own k-mesh, these sums have 0.29 states per eV and atom at the Fermi level.", "The resistivity times λ is 18.5 × 10⁻¹⁶ Ω m² in the ab plane and 41.4 along c, with a harmonic mean of 22.6."]}, "run_times": {"this_property": ["r²SCAN single point with band energies, 13 runs (23 atoms, 128 k-points): from 18 s (bands at 30 k-points) to 3.3 min (bands at 828 k-points) on 16 vCPUs, summing to 21 min.", "BoltzTraP2, band interpolation and Boltzmann transport, 6 runs (23 atoms): from 3 s (8 bands, 30 irreducible k-points) to 44 s (8 bands, 2,484 irreducible k-points) on 4 vCPUs (AMD EPYC), summing to 68 s.", "Together these used 5.6 vCPU-hours."]}}